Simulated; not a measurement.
{"formula": "KGaUCl6", "space_group": "P-31c", "property": "magnetic ground state among collinear orders", "method": {"name": "r²SCAN+U (U = 1 eV on uranium)", "program": "dft", "known_error": "On oxides and halides of Ce and uranium we have tested it on only two measured magnets, which are too few to give its error."}, "notes": ["The moments are spins alone, and a site's is that within a sphere whose radius is about 0.4 of its atom's shortest bond.", "The values with spin–orbit coupling rest on a further run, with no atom moved and the spins started along c. All the others leave it out. A small change in an actinide's spin doesn't show that the coupling matters little.", "The moments on uranium are the spins alone, without the orbital moment, which opposes the spin and is usually as large or larger. The real moments on uranium, and their order, may be quite different, or they may vanish.", "In our tests on UO₂, CeO₂ and CeF₃, the gap in r²SCAN+U was about 1 to 3 eV too narrow (against the measured gaps in Chen and Kaltsoyannis, J. Phys. Chem. C 126, 11426, 2022; Lukens et al., Chemical Science, 2023; and Itoh et al., Journal of Luminescence, 2009).", "With spin–orbit coupling a gap in r²SCAN+U is usually too narrow, so it needn't be nearer the real one than the gap without."], "caution": "Some of these results are doubtful; see the notes after them.", "values": {"magnetic_order": "ferromagnetic", "kind_of_order_is_decided_in_this_method": false, "net_moment_μB_per_formula_unit": 2.0, "magnetisation_T": 0.077, "site_moments_μB": {"U": 1.89}, "with_spin_orbit": {"sizes_of_spin_moments_μB": {"U": 1.78}, "net_spin_moment_μB_per_formula_unit": 1.9}, "without_it_on_the_same_k_points": {"sizes_of_spin_moments_μB": {"U": 1.89}, "net_spin_moment_μB_per_formula_unit": 2.0}}, "structure": {"cell": {"a": 7.425, "c": 12.717}, "sites": [["K", "2b", 0, 0, 0], ["Ga", "2c", "1/3", "2/3", 0.25], ["U", "2d", "2/3", "1/3", 0.25], ["Cl", "12i", 0.0359, 0.3801, 0.6316]], "relaxed_in": "r²SCAN+U (U = 1 eV on uranium)", "starting_structure": "a calculated one from the Alexandria database"}, "ground_state": {"method": "r²SCAN+U", "program": "dft", "energy_above_hull_meV_per_atom": 118}, "notes_on_the_results": {"notes": ["The magnetic order is undecided, since the lowest states are too close to rank with confidence. One of them has opposed spins and no net moment, and the values are for another. The spins lie 7.4 Å or more apart and hardly couple, so they would be paramagnetic at all but the lowest temperatures.", "This is the lowest state found from seven collinear starts. With the full k-points, and relaxed only where that promised a gain, the best other state, in which the share of U–U pairs that are opposed is none at 7.43 Å and all at 7.67 Å, lies within 0.1 meV per U of it.", "The electrons with a U may settle in several states, and this is the lowest that a search found in this cell."]}}